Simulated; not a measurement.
{"formula": "ZnO", "crystal": "ZnO", "space_group": "P6_3mc", "property": "how much a point defect lowers the lattice thermal conductivity", "of": {"defect": "Ag on Zn's site", "site": "2b (0.3333, 0.6667, -0.0003)", "charge": -1, "unpaired_electrons": 0, "guest's_distance_from_that_site_in_r²SCAN_Å": 0.15, "masses_amu": {"Ag": 107.9, "Zn": 65.4}, "1e20_per_cm3_as_percent_of_the_atoms": 0.12}, "series": ["Defects on Zn's site in ZnO, at a charge of −1, as scatterers of heat", "Ag on Zn's site in ZnO, at each charge, as a scatterer of heat", "Ag on Zn's site in different crystals, at a charge of −1, as a scatterer of heat"], "method": {"programs": "VASP 6.6.1 for the forces, phono3py 4.13 for three-phonon scattering and the Boltzmann equation, FourPhonon 1.3 for four-phonon scattering, and our own scripts for the sum over the three lowest branches, isotope scattering (by Tamura's formula), relaxations, force constants and T-matrix", "steps": ["The defect's spin and starting structure were taken from a separate search of ours in VASP, among several structures. By that search's energies in r²SCAN, set against HSE06's band edges, this is its stable charge for Fermi levels from 1.43 to 2.54 eV above the valence-band top, in a gap of 2.54 eV.", "It was relaxed in r²SCAN in supercells of 72 and 192 sites, and from r²SCAN's structure in HSE06 and in PBEsol in 72, each at that method's own lattice constants, in a uniform background charge. Since one k-point can distort a defect in the small supercell, r²SCAN relaxed it there with 3 symmetric ones, and the force that one alone then leaves was taken out of the other two methods' relaxations. Its distances and stretching constants are given for the large supercell in r²SCAN, and for the small one in the other two.", "In each of those, force constants were calculated for the guest and its first neighbours, and for any far-moved or spin-bearing atoms and their neighbours, by moves of ±0.02 Å, with symmetry used for equivalent atoms. In r²SCAN's small supercell that was done for the nearest 18 atoms, out to about the second neighbours, and every method takes the outer ones' part from there. HSE06 and PBEsol take the change from the small supercell to the large one from r²SCAN. Further out, to about 9 Å, the change in the force constants comes from the defect's strain and the pure crystal's third-order constants.", "Each phonon's rate of scattering is the T-matrix's, which holds to all orders for one defect in an endless crystal (after Mingo and others, 2010). It's averaged over the defect's orientations, multiplied by the concentration, and added to the phonon's other rates. A rate that is given for a frequency is a weighted mean over the phonons within about 12% of it, each scaled to it as the fourth power (or within about 20% and as the square, for the pure crystal's). So near a sharp resonance it can be far from the rate at that very frequency. Mass and bonds interfere, so their separate parts don't add up to the whole. A resonance here is a frequency at which one scattering channel's phase shift rises through an odd multiple of π/2, where that channel scatters as strongly as it can. It may be sharp or very broad, and is counted only if the shift goes on by at least 0.1π before it falls back. The shifts are found with the crystal's spectrum smoothed over about 0.2% of its highest frequency, so a resonance that needs a sharper feature of that spectrum, such as a flat band's edge, isn't counted. In 200 tests on coarser grids of frequencies and wavevectors, 96% gave the same result within 3%. In the others the lowest resonance moved by up to 60%, or was found on only one grid.", "The pure crystal was relaxed in each method, at 0 K and with no thermal expansion. HSE06's was relaxed in r²SCAN with the hybrid's change in the forces and stress added, as found in a supercell of 72 atoms.", "Its harmonic force constants come from moving each atom by ±0.02 Å, in r²SCAN in a supercell of 192 atoms. HSE06's and PBEsol's are those, plus the method's own difference from r²SCAN in 72 atoms. Each supercell has one k-point, away from Γ, and a cutoff of 420 eV. The dipoles' long-range part has VASP's Born charges in PBEsol, and the electronic permittivity in r²SCAN from our DFT code. It's multiplied by 1.09 in HSE06 and 0.88 in PBEsol, as fitted to their distant force constants.", "Its third- and fourth-order constants were fitted to the forces in small, randomly shaken supercells, in r²SCAN and in PBEsol. HSE06 has no fit of its own. It takes r²SCAN's, with the third order multiplied by 0.94, the ratio of the two methods' cubic forces in one shaken supercell.", "The conductivity is the lattice's alone, with three-phonon, four-phonon and natural isotope scattering, and is a mean over directions unless one is named. Relaxation times were summed over a mesh of 10,625 wavevectors, except in the three lowest branches, which our own script summed over 6,000 distinct ones that crowd towards Γ. There the three- and four-phonon rates are interpolated, with the three-phonon ones near Γ calculated on meshes two and four times as fine. For longer waves than were calculated, both are taken to fall as the square of the frequency. What the full solution of the Boltzmann equation adds to the relaxation times' result was taken from a mesh of 2,025 wavevectors, and the tunnelling between branches was added."], "known_error": "This method missed our pass mark against measurements at 300 K. For 11 impurities that give few free carriers, r²SCAN's added thermal resistivity is typically off by a factor of 1.6, either way, where the mark was 1.5. The worst three are off by 2.5 to 3, and the conductivity itself typically by 22%. Of 21 pairs of their samples that differ clearly, 15 are in the right order. A twelfth impurity gave no result. No oxide is in that check. It's much worse for dopants that give free carriers. For five in Si, 3C-SiC and GaN, the measured added resistivity is typically four times r²SCAN's, and can be far more, probably because the carriers' own scattering is left out. So these values aren't those of a crystal with that many free carriers. The change in the force constants is cut off beyond the nearest atoms, in every method alike. Against r²SCAN's own forces for a frozen sound wave, on ten dopants, that put the bonds' part of the scattering off by about 10% in the middle of the acoustic band, and by a typical factor of 1.5 (2.7 at worst) at the lowest frequencies tested, either way. Against published calculations of 12 defects, r²SCAN's added resistivity is within 40% for nine. For three shallow dopants it's about two to four times smaller than theirs, which we haven't explained."}, "results": {"r²SCAN": {"mean_conductivity_at_300_K_without_free_carriers_W_per_m_K": {"pure": 45.6, "1e17 per cm³": 45.5, "1e18 per cm³": 44.6, "1e19 per cm³": 39.9, "1e20 per cm³": 25.1, "1e21 per cm³": 9.14}, "defects_per_cm3_that_lower_it_by": {"a tenth": 7.1e+18, "half": 1.3e+20}, "with_1e20_defects_per_cm3": {"fall_at_300_K_percent": 45, "added_thermal_resistivity_at_300_K_m_K_per_kW": 18, "conductivity_at_300_K_with_part_of_the_scattering_W_per_m_K": {"the change of mass alone": 40.1, "the change of the bonds alone": 25.8}, "other_conductivities_W_per_m_K": {"across c, at 300 K": {"pure": 44.1, "with_defects": 24.1}, "along c, at 300 K": {"pure": 48.6, "with_defects": 27.1}, "at 200 K": {"pure": 77.9, "with_defects": 33.9}, "at 400 K": {"pure": 31.5, "with_defects": 19.8}, "at 600 K": {"pure": 18.9, "with_defects": 13.7}, "with boundaries that limit free paths to 20 nm, at 300 K": {"pure": 11.0, "with_defects": 8.94}, "with boundaries that limit free paths to 100 nm, at 300 K": {"pure": 22.2, "with_defects": 15.2}, "with boundaries that limit free paths to 1000 nm, at 300 K": {"pure": 36.3, "with_defects": 20.8}}, "below_which_half_of_the_heat_is_carried_by_relaxation_times_at_300_K": {"frequency_THz": {"pure": 2.4}, "free_path_nm": {"pure": 98}}, "mean_scattering_rates_of_phonons_at_300_K_per_ns": {"1.5 THz": {"by_the_defects": 62, "by_their_mass_alone": 0.55, "by_their_bonds_alone": 200, "in_the_pure_crystal": 14}, "2 THz": {"by_the_defects": 28, "by_their_mass_alone": 2.7, "by_their_bonds_alone": 39, "in_the_pure_crystal": 22}, "3 THz": {"by_the_defects": 64, "by_their_mass_alone": 18, "by_their_bonds_alone": 64, "in_the_pure_crystal": 72}, "4 THz": {"by_the_defects": 62, "by_their_mass_alone": 13, "by_their_bonds_alone": 60, "in_the_pure_crystal": 120}}}, "lowest_resonance": {"frequency_THz": 1.2}, "the_guest's_neighbours": [{"to": "1 O", "distance_Å": 2.28, "stretching_constant_eV_per_Å2": 3.2}, {"to": "3 O", "distance_Å": 2.3, "stretching_constant_eV_per_Å2": 3.3}], "Zn's_neighbours_in_the_pure_crystal": [{"to": "3 O", "distance_Å": 1.97, "stretching_constant_eV_per_Å2": 6.0}, {"to": "1 O", "distance_Å": 1.98, "stretching_constant_eV_per_Å2": 5.6}], "principal_stiffnesses_against_moving_that_atom_alone_eV_per_Å2": {"Ag": [3.9, 3.9, 5.2], "Zn in the pure crystal": [10.8, 11.5, 11.5]}}, "HSE06": {"mean_conductivity_at_300_K_without_free_carriers_W_per_m_K": {"pure": 51.5, "1e17 per cm³": 51.4, "1e18 per cm³": 50.3, "1e19 per cm³": 44.5, "1e20 per cm³": 28.5, "1e21 per cm³": 11.0}, "defects_per_cm3_that_lower_it_by": {"a tenth": 6.2e+18, "half": 1.4e+20}, "with_1e20_defects_per_cm3": {"fall_at_300_K_percent": 45, "added_thermal_resistivity_at_300_K_m_K_per_kW": 16, "conductivity_at_300_K_with_part_of_the_scattering_W_per_m_K": {"the change of mass alone": 45.2, "the change of the bonds alone": 30.2}, "other_conductivities_W_per_m_K": {"across c, at 300 K": {"pure": 50.4, "with_defects": 27.8}, "along c, at 300 K": {"pure": 53.7, "with_defects": 29.8}, "at 200 K": {"pure": 88.8, "with_defects": 39.6}, "at 400 K": {"pure": 35.4, "with_defects": 22.2}, "at 600 K": {"pure": 21.1, "with_defects": 15.2}, "with boundaries that limit free paths to 20 nm, at 300 K": {"pure": 11.0, "with_defects": 9.04}, "with boundaries that limit free paths to 100 nm, at 300 K": {"pure": 22.6, "with_defects": 15.6}, "with boundaries that limit free paths to 1000 nm, at 300 K": {"pure": 39.1, "with_defects": 22.2}}, "below_which_half_of_the_heat_is_carried_by_relaxation_times_at_300_K": {"frequency_THz": {"pure": 2.3}, "free_path_nm": {"pure": 140}}, "mean_scattering_rates_of_phonons_at_300_K_per_ns": {"1.5 THz": {"by_the_defects": 260, "by_their_mass_alone": 0.47, "by_their_bonds_alone": 30, "in_the_pure_crystal": 11}, "2 THz": {"by_the_defects": 33, "by_their_mass_alone": 2.1, "by_their_bonds_alone": 100, "in_the_pure_crystal": 18}, "3 THz": {"by_the_defects": 57, "by_their_mass_alone": 22, "by_their_bonds_alone": 58, "in_the_pure_crystal": 66}, "4 THz": {"by_the_defects": 59, "by_their_mass_alone": 15, "by_their_bonds_alone": 58, "in_the_pure_crystal": 130}}}, "lowest_resonance": {"frequency_THz": 1.4}, "the_guest's_neighbours": [{"to": "4 O", "distance_Å": 2.28, "stretching_constant_eV_per_Å2": 3.4}], "Zn's_neighbours_in_the_pure_crystal": [{"to": "3 O", "distance_Å": 1.98, "stretching_constant_eV_per_Å2": 5.6}, {"to": "1 O", "distance_Å": 1.99, "stretching_constant_eV_per_Å2": 5.2}], "principal_stiffnesses_against_moving_that_atom_alone_eV_per_Å2": {"Ag": [4.2, 4.2, 4.5], "Zn in the pure crystal": [10.6, 11.4, 11.4]}}, "PBEsol": {"mean_conductivity_at_300_K_without_free_carriers_W_per_m_K": {"pure": 44.0, "1e17 per cm³": 43.8, "1e18 per cm³": 43.0, "1e19 per cm³": 38.5, "1e20 per cm³": 24.0, "1e21 per cm³": 8.57}, "defects_per_cm3_that_lower_it_by": {"a tenth": 7.3e+18, "half": 1.3e+20}, "with_1e20_defects_per_cm3": {"fall_at_300_K_percent": 45, "added_thermal_resistivity_at_300_K_m_K_per_kW": 19, "conductivity_at_300_K_with_part_of_the_scattering_W_per_m_K": {"the change of mass alone": 38.7, "the change of the bonds alone": 24.3}, "other_conductivities_W_per_m_K": {"across c, at 300 K": {"pure": 42.8, "with_defects": 23.2}, "along c, at 300 K": {"pure": 46.3, "with_defects": 25.6}, "at 200 K": {"pure": 75.2, "with_defects": 32.1}, "at 400 K": {"pure": 30.4, "with_defects": 19.0}, "at 600 K": {"pure": 17.9, "with_defects": 13.0}, "with boundaries that limit free paths to 20 nm, at 300 K": {"pure": 10.4, "with_defects": 8.43}, "with boundaries that limit free paths to 100 nm, at 300 K": {"pure": 20.8, "with_defects": 14.5}, "with boundaries that limit free paths to 1000 nm, at 300 K": {"pure": 34.5, "with_defects": 20.0}}, "below_which_half_of_the_heat_is_carried_by_relaxation_times_at_300_K": {"frequency_THz": {"pure": 2.2}, "free_path_nm": {"pure": 110}}, "mean_scattering_rates_of_phonons_at_300_K_per_ns": {"1.5 THz": {"by_the_defects": 23, "by_their_mass_alone": 0.6, "by_their_bonds_alone": 83, "in_the_pure_crystal": 13}, "2 THz": {"by_the_defects": 25, "by_their_mass_alone": 3.2, "by_their_bonds_alone": 27, "in_the_pure_crystal": 22}, "3 THz": {"by_the_defects": 63, "by_their_mass_alone": 16, "by_their_bonds_alone": 62, "in_the_pure_crystal": 77}, "4 THz": {"by_the_defects": 61, "by_their_mass_alone": 12, "by_their_bonds_alone": 59, "in_the_pure_crystal": 120}}}, "lowest_resonance": {"frequency_THz": 0.93}, "the_guest's_neighbours": [{"to": "1 O"}, {"to": "3 O", "distance_Å": 2.28, "stretching_constant_eV_per_Å2": 3.2}], "Zn's_neighbours_in_the_pure_crystal": [{"to": "4 O", "distance_Å": 1.97, "stretching_constant_eV_per_Å2": 5.6}], "principal_stiffnesses_against_moving_that_atom_alone_eV_per_Å2": {"Ag": [3.4, 3.4, 5.2], "Zn in the pure crystal": [10.4, 10.9, 10.9]}}}, "structure": {"host": {"cell_in_Å": {"r²SCAN": {"a": 3.241, "c": 5.22}, "HSE06": {"a": 3.255, "c": 5.244}, "PBEsol": {"a": 3.236, "c": 5.225}}, "sites_in_r²SCAN": [["Zn", "2b", 0.3333, 0.6667, -0.0003], ["O", "2b", 0.3333, 0.6667, 0.3793]], "starting_structure": "a measured one from the Crystallography Open Database"}, "the_guest's_place_in_r²SCAN_as_fractions_of_the_cell": [0.334, 0.667, 0.03], "nearby_atoms_in_r²SCAN_in_Å_from_the_guest_with_x_along_a_and_y_in_the_plane_of_a_and_b": [["Ag", 0.0, 0.0, 0.0], ["O", 0.0, 0.0, 2.28], ["O", 1.83, -1.06, -0.89], ["O", 0.0, 2.12, -0.89], ["O", -1.83, -1.06, -0.89], ["Zn", 1.66, -0.96, 2.49], ["Zn", 0.0, 1.91, 2.49], ["Zn", -1.66, -0.96, 2.49], ["Zn", -1.63, 2.81, -0.16], ["Zn", 1.62, -2.82, -0.16], ["Zn", 3.25, 0.0, -0.16], ["Zn", 1.63, 2.81, -0.16], ["Zn", -3.25, 0.0, -0.16], ["Zn", -1.62, -2.82, -0.16], ["Zn", 1.62, -0.94, -2.8], ["Zn", 0.0, 1.87, -2.8], ["Zn", -1.62, -0.94, -2.8], ["O", 0.0, 0.0, -3.44]]}, "notes": {"on all the methods": ["These values are for this defect alone, spread at random, with no clusters or precipitates. The higher concentrations may be far more than the crystal can dissolve.", "A charged defect comes with free carriers or with other defects that balance its charge, and their own scattering is left out, as is any heat that carriers conduct. For a shallow dopant, the free carriers can scatter more than the dopant does.", "The charge's pull on the ions is included only within the supercell. In 16 tests in r²SCAN, carrying it on to 11 Å by Coulomb's law typically raised the added resistivity by about 10% (from −4 to +21%), so it's probably a little low here, unless other charges screen that pull. The rates at the lowest frequencies typically rose by half, and at most nearly threefold, while some others fell. In 56 more tests it moved the lowest resonance by over 10% in about a tenth, and at most by a factor of two.", "Spin–orbit coupling is left out.", "In r²SCAN, the added resistivity at 1e20 per cm³ changes by 4.1% without the finest mesh of wavevectors, by relaxation times, and by 1.9% if the second neighbours' own force constants come from the strain alone.", "The pure crystal's own force constants and scattering rates were calculated once beforehand, in 715 core-hours, which the runs below leave out.", "VASP prints its BRMIX warning once in a charged cell's first, rough run, since that starts from neutral atoms' density. That one is harmless."], "on r²SCAN": ["The guest is held so loosely that it would move by 0.19 Å (root mean square) along its softest direction at 300 K, against 0.09 Å in the pure crystal. Harmonic force constants describe that poorly, so these values are rough.", "Left free, it lost some of the symmetry of r²SCAN's structure in the small supercell, but gained under 1 meV by that. The single k-point lacks that symmetry too and is the likely cause, so it was relaxed again with the symmetry held, and that is the structure used."], "on PBEsol": ["The guest is held so loosely that it would move by 0.24 Å (root mean square) along its softest direction at 300 K, against 0.09 Å in the pure crystal. Harmonic force constants describe that poorly, so these values are rough.", "Left free, it lost some of the symmetry of r²SCAN's structure in the small supercell, but gained under 1 meV by that. The single k-point lacks that symmetry too and is the likely cause, so it was relaxed again with the symmetry held, and that is the structure used."]}, "run_times": ["r²SCAN relaxation in VASP, 6 runs (72 to 192 atoms): 1,172 to 2,529 s each on 32 vCPUs (AMD EPYC, Intel Xeon).", "r²SCAN relaxation in VASP (72 atoms): 301 s on 16 vCPUs (AMD EPYC).", "r²SCAN force constants in VASP, 2 runs (72 atoms): 2,805 to 3,238 s each on 16 vCPUs (AMD EPYC).", "the change in the force constants, and the supercell's stability, 8 runs: 1 to 3 s each on 4 vCPUs (AMD EPYC, Intel Xeon).", "r²SCAN force constants in VASP, 4 runs (192 atoms): 3,243 to 6,323 s each on 32 vCPUs (AMD EPYC, Intel Xeon).", "the T-matrix, and the Boltzmann equation in phono3py, 3 runs: 162 to 251 s each on 16 vCPUs (AMD EPYC, Intel Xeon).", "the scattering's phase shifts, for any resonances, 3 runs: 64 to 78 s each on 16 vCPUs (AMD EPYC, Intel Xeon).", "HSE06 relaxation in VASP (72 atoms): 1,252 s on 32 vCPUs (AMD EPYC).", "HSE06 force constants in VASP, 4 runs (72 atoms): 1,584 to 1,877 s each on 32 vCPUs (AMD EPYC).", "PBEsol relaxation in VASP, 2 runs (72 atoms): 248 to 267 s each on 16 vCPUs (AMD EPYC).", "PBEsol force constants in VASP (72 atoms): 1,082 s on 16 vCPUs (AMD EPYC)."]}